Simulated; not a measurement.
{"formula": "BiSb3Te6", "space_group": "R-3m", "property": "point defect", "of": {"defect": "V on Sb's site"}, "method": {"name": "r²SCAN+rVV10 supercell at one k-point, searched from several starting structures in PBEsol, corrected for its size, and set against HSE06's band edges", "program": "VASP 6.6.1, with our DFT code for the band edges and the permittivity, and pydefect 0.10.1 for the correction", "known_error": "Twenty-nine levels of Ti to Cu, nearly all in tetrahedral semiconductors, were 0.2 eV from measured ones on average, but both in gaps of over 3.5 eV were 0.8 too high; formation energies were 0.5 eV off for Schottky and Frenkel pairs, nearly all in halides, and a like calculation of neutral oxygen vacancies was 0.8 eV off."}, "notes": ["Where V has a partly filled d or f shell, its levels are less sure, since r²SCAN misplaces such a shell.", "The remaining notes are on the crystal's structure and ground state.", "The ground state's band edges weren't searched for again with spin–orbit coupling, so its gap with that may be too wide. The ground state's two gaps alone don't show whether spin–orbit coupling has inverted the bands.", "Without spin–orbit coupling, the gap in r²SCAN+rVV10 of a compound of Pb, Bi or Po can be far wider than the real one, as it is in PbTe and Bi₂Te₃.", "With spin–orbit coupling a gap in r²SCAN+rVV10 is usually too narrow, unless the bands are inverted, so it needn't be nearer the real one than the gap without."], "caution": "Some of these results are doubtful; see the notes after them.", "structure": {"cell": {"a": 8.628, "c": 31.106}, "sites": [["Bi", "6c", 0, 0, 0.3984], ["Sb", "18h", 0.1659, 0.8341, 0.9363], ["Te", "3a", 0, 0, 0], ["Te", "6c", 0, 0, 0.2162], ["Te", "9e", 0.5, 0, 0], ["Te", "18h", 0.1621, 0.8379, 0.1192]], "relaxed_in": "r²SCAN+rVV10", "starting_structure": "an ordered model of a disordered alloy, made by putting other elements into a structure from the Materials Project or the Crystallography Open Database and relaxing it with the learned potential PET-OMat"}, "values": {"host_band_gap_eV": 0.52, "stable_charges": [0, -1], "transition_levels": [{"charges": "0/-1", "above_valence_band_eV": 0.01, "below_conduction_band_eV": 0.52}], "formation_energy_with_fermi_level_at_valence_band_top_eV": {"+2": 1.67, "+1": 1.1, "0": 0.79, "-1": 0.79}, "formation_energy_with_fermi_level_in_mid_gap_eV": 0.53, "growth_for_these_energies": {"favours_the_defect": "most", "chemical_potentials_from_elements_at_0_K_eV": {"V": -1.2, "Sb": 0.0}, "in_equilibrium_with": ["elemental Sb", "solid Bi₂Te₃ from the Materials Project", "solid VTe₂ (structure by analogy)"]}, "unpaired_electrons": {"0": 2, "-1": 3}}, "ground_state": {"method": "r²SCAN+rVV10", "program": "our DFT code", "energy_above_hull_meV_per_atom": 0, "magnetic_order": "none"}, "notes_on_the_results": {"notes": ["Charges from +2 to −4 were calculated, in a supercell of 60 atoms whose images lie 11.5 Å apart. There, at one mean-value k-point, away from Γ, VASP relaxed 36 defect structures with PBEsol, and then, with r²SCAN+rVV10, the best at each charge that the defect held. A relaxation stops, often at its first step in the second functional, once it is predicted to gain under 4 meV more in the first or 8 meV in the second, and that gain is counted. One that runs out of steps may have up to 50 meV left. The size correction (after Kumagai and Oba) uses a static permittivity of 26 to 154 by axis, from our DFT code's perturbation theory with r²SCAN. That functional gives this crystal a direct gap of only 0.39 eV, so the permittivity is a rough one, from a coarse k-mesh that avoids the points of high symmetry.", "Aligned by the mean electrostatic potential, HSE06's valence-band top lies 0.12 eV below r²SCAN+rVV10's, and its conduction-band bottom 0.04 eV above r²SCAN+rVV10's, whose gap is 0.36 eV with the supercell's settings. These values leave out spin–orbit coupling, which narrows the ground state's gap by 0.20 eV. Unless it is said below, a deep level stays put while those edges move, so its depth changes by that edge's shift.", "No positive state was found to be stable in the gap (though the crossing (+1/0) lies only 0.31 eV inside the valence band).", "At a charge of 0, with two unpaired electrons and 80% of the atoms' spin on one V, it has 6 Te at 2.82 to 2.90 Å, where Sb had 6 Te at 3.00 to 3.19 Å. At a charge of −1, with three unpaired electrons and 86% of the atoms' spin on one V, it has 6 Te at 2.84 to 2.95 Å, where Sb had 6 Te at 3.00 to 3.19 Å.", "With the Fermi level at the valence-band top, the formation energy is 3.21 eV at a charge of −2 and 4.91 eV at −4. By these runs those charges are never stable, and in a larger cell the defect may not keep them.", "At a charge of +1, where it isn't stable, the last carriers may be the band's own, which only so small a cell holds near the defect. Only the nearest neighbours are listed, so longer bonds may be left out."]}, "run_times": {"this_property": ["Our DFT code, r²SCAN single point (20 atoms, 16 k-points): 11 s on 4 vCPUs (AMD EPYC).", "Our DFT code, r²SCAN single point (20 atoms, 108 k-points): 8 s on 16 vCPUs (AMD EPYC).", "Our DFT code, r²SCAN single point with band energies, 3 runs (20 atoms, 49 k-points): from 10 s (bands at 14 k-points) to 16 s (bands at 39 k-points) on 16 vCPUs (AMD EPYC), summing to 37 s.", "Our DFT code, r²SCAN single point with band energies (20 atoms, 36 k-points, bands at 4 k-points): 14 s on 4 vCPUs (AMD EPYC).", "Our DFT code, HSE06 single point with band energies (20 atoms, 25 k-points, bands at 5 k-points): 3.6 min on 32 vCPUs (AMD EPYC).", "Our DFT code, r²SCAN DFPT permittivity and Born charges with their ground state (20 atoms, 16 k-points): 5.5 min on 16 vCPUs (AMD EPYC).", "Our DFT code, r²SCAN DFPT Γ-point phonons with their ground state (20 atoms, 16 k-points): 32 min on 16 vCPUs (AMD EPYC).", "pydefect, finite-size charge corrections, 34 runs: 2 to 4 s each on 4 vCPUs, summing to 82 s.", "Its runs, timed or not, include those on the perfect crystal, and any on an element, but not those behind its hull of competing phases."]}}